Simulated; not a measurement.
{"formula": "Pm3AgO6", "space_group": "P-1", "property": "band gap", "method": {"name": "HSE06, without phonons or spin–orbit coupling", "program": "our DFT code", "known_error": "In our one test on a compound with trivalent Cu, Ag or Au, the mixed-valent AgO, HSE06's gap was a few tenths of an eV narrower than the measured one, though it often overstates other metals' gaps between d levels."}, "notes": ["Real 4f levels can lie within the gap, and absorb light below it.", "Coordinates of k are in the reciprocal axes of the conventional cell.", "The remaining notes are on the crystal's structure and ground state.", "Pm is calculated as trivalent, with its 4f electrons held in the core, so their moment and levels are left out. Its PAW file is pslibrary's, regenerated with an added f projector that was set by agreement with VASP."], "values": {"band_gap_eV": 2.46, "gap_type": "indirect", "valence_top_at": "Γ", "conduction_bottom_at": "zone-boundary point k = (0, 0.5, 0)", "least_direct_gap_eV": 2.62, "least_direct_gap_at": "zone-boundary point k = (0, 0.5, 0)"}, "structure": {"cell": {"a": 3.757, "b": 5.667, "c": 7.092, "alpha": 91.01, "beta": 103.13, "gamma": 91.09}, "sites": [["Ag", "1a", 0, 0, 0], ["Pm", "1b", 0, 0, 0.5], ["Pm", "2i", 0.3881, 0.4712, 0.2323], ["O", "2i", 0.13, 0.7919, 0.7974], ["O", "2i", 0.1547, 0.2961, 0.8811], ["O", "2i", 0.4843, 0.7442, 0.4809]], "relaxed_in": "r²SCAN", "starting_structure": "a guess, made by putting other elements into another crystal's structure, and relaxing or resizing it with learned potentials"}, "ground_state": {"method": "r²SCAN", "program": "our DFT code", "energy_above_hull_meV_per_atom": 0, "band_gap_eV": 1.45, "magnetic_order_without_4f_moments": "none"}, "notes_on_the_results": {"notes": ["In hindsight, the test on AgO probably shows no error of HSE06's."]}, "run_times": {"this_property": ["Our DFT code, HSE06 single point with band energies (10 atoms, 108 k-points, bands at 8 k-points): 3.7 min on 16 vCPUs (Intel Xeon)."]}}